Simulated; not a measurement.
{"formula": "Ba8PtAg2Au", "space_group": "P2/m", "property": "relaxed structure and formation energy", "method": {"name": "r²SCAN", "program": "our DFT code", "known_error": "On alloys and other crystals with few anions or none in our tests, it missed measured formation enthalpies by 0.05 eV per atom and volumes by 1.5% on average. Its competing phases and elements may have used any of our builds. Put on one zero, their energies agreed within 0.13 meV per atom in nine of ten, but about one magnetic run in fifty ended in another state."}, "notes": ["A learned potential took the relaxation's first steps, and DFT finished it. No distortion of lower symmetry was looked for, except any that an order of spins or orbitals brings, so the crystal may be unstable against one.", "The values with spin–orbit coupling rest on a further run, with no atom moved. All the others leave it out. In our tests on six compounds, our DFT code and VASP differed by 0.01 eV per atom on average in the coupling's effect on the formation energy.", "The hull is built from a list of measured and predicted phases of these elements, in the same method. Most of those were relaxed by a learned potential and then loosely by DFT, which in a few left the potential's cell as it was.", "In our tests the cohesive energies of 22 transition metals missed by 0.4 eV per atom on average, and a compound carries its elements' errors in proportion.", "The states at the Fermi level are averaged over about 0.1 eV.", "A label such as Ba1 counts that element's sites, in the structure's order.", "The formation energy is relative to bcc Ba, fcc Pt, fcc Ag and fcc Au.", "Our list of phases has no other structure of this formula, so none was compared."], "structure": {"cell": {"a": 7.713, "b": 9.65, "c": 7.922, "beta": 90.04}, "sites": [["Ba", "2m", 0.262, 0, 0.6933], ["Ba", "2n", 0.2725, 0.5, 0.6825], ["Ba", "4o", 0.2156, 0.2397, 0.1724], ["Pt", "1a", 0, 0, 0], ["Ag", "2l", 0.5, 0.2456, 0.5], ["Au", "1b", 0, 0.5, 0]], "relaxed_in": "r²SCAN", "before_relaxation": {"source": "a calculated one from the Alexandria database", "space_group": "P2/m", "cell": {"a": 7.695, "b": 9.697, "c": 7.983, "beta": 90.02}, "sites": [["Ba", "2m", 0.2522, 0, 0.6845], ["Ba", "2n", 0.2618, 0.5, 0.6736], ["Ba", "4o", 0.2256, 0.2395, 0.1642], ["Pt", "1a", 0, 0, 0], ["Ag", "2l", 0.5, 0.2458, 0.5], ["Au", "1b", 0, 0.5, 0]]}}, "values": {"formation_energy_eV_per_atom": -0.395, "energy_above_hull_meV_per_atom": 32, "cohesive_energy_eV_per_atom": 2.99, "band_gap_eV": 0.0, "states_at_fermi_level_per_eV_per_atom": 0.83, "unenhanced_sommerfeld_coefficient_mJ_per_K2_per_mol_of_atoms": 1.96, "density_g_per_cm3": 4.81, "volume_Å3_per_atom": 49.14, "magnetic_order": "none", "formation_energy_with_spin_orbit_eV_per_atom": -0.383, "band_gap_with_spin_orbit_eV": 0.0, "states_at_fermi_level_with_spin_orbit_per_eV_per_atom": 0.82, "dimensions_of_bonding": 3, "is_polar": false, "nearest_neighbours_Å": {"Ba–Pt": 3.16, "Ba–Au": 3.28, "Ba–Ag": 3.35}, "neighbours": {"Ba1": "1 Pt at 3.16 Å and 2 Ag at 3.37 Å", "Ba2": "1 Au at 3.28 Å and 2 Ag at 3.35 Å", "Ba3": "1 Pt at 3.16 Å, 1 Au at 3.31 Å and 1 Ag at 3.40 Å", "Pt": "6 Ba at 3.16 Å [octahedron, angles 86 to 94°]", "Ag": "6 Ba (2 at 3.35, 2 at 3.37 and 2 at 3.40 Å) [octahedron, angles 86 to 92°]", "Au": "6 Ba (2 at 3.28 and 4 at 3.31 Å) [octahedron, angles 81 to 99°]"}, "lowest_mixture_of_other_formulas": [{"formula": "BaAg", "space_group": "Pnma", "share_of_atoms": 0.333, "formation_energy_eV_per_atom": -0.267, "structure_is_from": "the Materials Project"}, {"formula": "Ba3Au", "space_group": "P6_322", "share_of_atoms": 0.333, "formation_energy_eV_per_atom": -0.436, "structure_is_from": "our own calculations"}, {"formula": "Ba3Pt", "space_group": "R-3", "share_of_atoms": 0.333, "formation_energy_eV_per_atom": -0.579, "structure_is_from": "our own calculations"}], "energy_above_that_mixture_meV_per_atom": 32}, "notes_on_the_results": {"notes": ["No lower state came from starting with parallel or opposed spins."]}, "run_times": {"relaxation_and_ground_state": ["The learned potential PET-MAD, first guess at the structure, which DFT may not use (12 atoms): 11 s on 4 vCPUs (AMD EPYC).", "Our DFT code, r²SCAN single point, 2 runs (12 atoms): 17 s (60 k-points, light settings) and 89 s (3×3×3 k-mesh, spin-polarised) on 4 vCPUs (AMD EPYC).", "Our DFT code, r²SCAN single point, 9 runs (12 atoms, 60 k-points, spin-polarised, light settings): 18 to 38 s each on 16 vCPUs (AMD EPYC), summing to 4.6 min.", "Our DFT code, r²SCAN relaxation, 2 runs (12 atoms): 25 s (72 k-points, 6 steps) and 25 s (150 k-points, 3 steps) on 16 vCPUs (AMD EPYC).", "Our DFT code, r²SCAN single point with band energies (12 atoms, 72 k-points, bands at 138 k-points): 28 s on 16 vCPUs (AMD EPYC).", "Our DFT code, r²SCAN single point with density of states (12 atoms, 36 k-points, 288-point k-mesh for the density of states): 19 s on 16 vCPUs (AMD EPYC).", "Our DFT code, r²SCAN+SOC single point with density of states (12 atoms, 36 k-points, 288-point k-mesh for the density of states): 2.0 min on 16 vCPUs (AMD EPYC).", "Together these used 2.3 vCPU-hours."]}}